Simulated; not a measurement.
{"material": "amorphous SiO₂/largely crystalline HfO₂ with an oxide layer of Sc, at 10.9×10¹⁴ cations/cm²", "family": "thinner and thicker dipole layers between amorphous silica and largely crystalline hafnia", "design": {"dopant": "Sc", "codopant": null, "share": 50, "cations": 12}, "added_cations_1e14_per_cm2": {"Sc": 10.88}, "method": "Learned potentials made this structure. NEP89 quenched the two films, and PET-MAD relaxed them, and then, with every mass set to 25 u, melted the middle of the stack at 5000 K, held it at 3200 K for 4.5 ps, cooled it to 1400 K in 9 ps and then to 100 K, and relaxed it. r²SCAN at 500 eV (PAW, Γ point, dipole correction) then relaxed it for up to 12 steps, towards 0.12 eV/Å. Atoms tagged 0 stayed where the potentials put them, and those tagged 2 moved as one body. The undoped stacks' and crystalline oxides' values were calculated beforehand in the DFT code, with the same PAW files. A threshold shift is the vacuum step of a blank, which is the same stack with a layer of HfO₂, less this stack's. The blank's layer has as many cations as this one. What HSE06 adds to the blank is taken from a blank with eight. No cell was tested for whether bonds still join the silica to the hafnia.", "check_against_measurements": "At this dose the method failed its check. With La, Al and Y, mean shifts from the blank were 0.37 V off, where predicting no shift gives 0.29, though the three came out in the measured order. From the stack with no layer, which wasn't the check's zero, they were 0.20 V off. The measured values were interpolated or scaled from other doses, and the other elements and quantities are unchecked at this one. Measured with Sc alone, in other stacks: −0.05 V for a whole film of its oxide, with fixed charge taken out (Adachi et al., ECS Transactions 11(4), 157, 2007).", "limits": "There is no silicon channel, gate metal or fixed charge, and the layer was put at the interface by hand. The potentials have no explicit long-range electrostatics. PET-MAD's energies favour large dipoles more than r²SCAN's do, so it probably exaggerates differences between layers. The slab's free faces can set its gap. The melt's height is fixed by an assumed volume for each oxide, which the added thickness mostly repeats.", "note": "This is one small glass. Its step scatters from glass to glass by 0.6 to 1.2 V, depending on the layer, so only the mean of many is a prediction. A state's shares are as the DFT code divides it among the atoms, and another division would give other shares.", "zero_of_the_shifts": "The blank only adds HfO₂ to HfO₂, which should shift nothing, yet its vacuum step lies 0.41 ± 0.05 V from that of the stack with no layer, for an unknown cause. So the zero of these shifts is unsure by about that much, and those from the blank were mostly more negative than the measured ones. This layer's mean shift is negative from the blank and positive from the stack with no layer, so the calculation doesn't show which way it moves a threshold.", "threshold_shift_of_all_cells_V": {"mean": -0.152, "standard_error": 0.078, "cells": 127, "mean_from_the_stack_with_no_layer": 0.263}, "r2SCAN": {"vacuum_step_hafnia_less_silica_eV": -1.274, "slab_gap_eV": 4.208, "highest_filled_state_shares": {"O": 0.93, "Si": 0.01, "Hf": 0.0, "Sc": 0.06}, "lowest_empty_state_shares": {"O": 0.35, "Si": 0.01, "Hf": 0.17, "Sc": 0.47}, "threshold_shift_V": -0.855, "largest_force_left_eV_per_angstrom": 0.07, "dopants": {"Sc": {"effective_coordination_number": 5.17, "oxygen_bond_angstrom": 2.097, "share_of_its_oxygens_on_Si": 0.42, "share_of_its_oxygens_on_Hf": 0.64}}, "Si_O_Si_bridges": 41, "oxygens_on_one_Si": 15, "O_O_bonds": 0}, "structure_from_the_learned_potentials": {"cell_angstrom": [10.5, 10.5, 30.0], "elements": "O Si O O O O O O O O O O O Si Si Si O O Si Si O O O O Si Si O Si Si O Si O Si O O O O Si O Si Si O O O Si O O O O O Si O O O O O O O Si O Si O Si O O Si Si Si Si O O O O Hf O O O Hf O O O Hf O O Hf O O Hf Hf O O Hf O O O O Hf O O O O Hf Hf O Hf O Hf Hf O Hf O O O Hf O O Hf O O Hf O O O Hf Hf O Hf O O O O Hf Hf O O Hf O O O O O Hf O O Sc O Sc Sc Sc O Sc O O O O O O O Sc O O Sc Sc Sc Sc O O O Sc O O O O Sc", "tags": "100110001110111100110010000011100110110001111101011010011110000111001100121121222111221122211111122121222221211212221121221121112212211221112221111111111111111111111111111111", "positions_angstrom": [[7.418, 4.772, 17.2], [8.002, 7.991, 6.237], [7.133, 3.147, 7.608], [7.986, 6.463, 9.62], [1.103, 6.875, 10.718], [8.863, 3.274, 5.7], [6.727, 7.056, 5.85], [1.797, 2.548, 8.687], [8.985, 5.14, 15.125], [8.812, 2.312, 12.196], [3.568, 7.511, 17.247], [3.029, 1.208, 6.773], [9.73, 6.473, 12.438], [9.018, 6.373, 13.961], [8.533, 1.397, 10.889], [3.808, 8.611, 16.01], [7.755, 9.486, 5.575], [6.931, 1.698, 5.351], [4.769, 5.238, 11.641], [6.048, 10.419, 12.092], [6.109, 5.636, 7.983], [7.339, 0.576, 7.712], [0.081, 3.689, 10.364], [2.779, 5.827, 8.589], [5.842, 5.8, 6.396], [6.678, 1.872, 8.478], [9.803, 2.257, 8.156], [6.895, 0.259, 6.153], [4.584, 8.853, 9.649], [3.909, 10.158, 16.652], [6.553, 5.903, 13.651], [10.271, 7.116, 8.368], [10.006, 3.238, 6.837], [5.227, 9.648, 10.93], [4.892, 3.802, 12.326], [5.298, 10.439, 6.155], [5.828, 5.256, 10.436], [5.247, 2.546, 13.256], [10.113, 4.796, 7.283], [2.876, 5.554, 6.989], [8.895, 7.682, 9.027], [7.351, 2.006, 9.929], [7.666, 0.179, 11.633], [3.251, 8.045, 10.043], [10.48, 7.728, 11.563], [4.296, 2.649, 14.54], [8.03, 8.326, 7.822], [3.301, 5.602, 11.129], [1.516, 6.285, 6.404], [7.531, 7.218, 13.972], [3.425, 3.223, 15.777], [4.183, 9.732, 8.321], [6.416, 9.952, 13.6], [0.881, 2.665, 6.188], [4.234, 6.1, 6.265], [9.452, 8.366, 10.414], [5.313, 6.332, 12.721], [5.156, 1.275, 12.263], [2.554, 6.575, 10.058], [3.01, 3.944, 6.796], [10.464, 6.344, 6.944], [6.355, 4.455, 5.581], [4.367, 0.51, 7.359], [0.41, 8.795, 12.674], [10.016, 1.128, 10.248], [6.405, 6.303, 9.379], [2.219, 2.569, 7.107], [7.271, 3.165, 5.995], [0.282, 2.415, 9.437], [5.722, 7.759, 9.345], [9.401, 7.14, 5.938], [5.075, 1.674, 8.261], [4.068, 9.96, 20.26], [9.107, 9.992, 24.221], [2.103, 6.968, 19.202], [8.581, 10.208, 15.218], [5.607, 8.528, 22.827], [9.037, 5.756, 20.527], [2.107, 0.751, 22.641], [2.108, 3.276, 22.829], [7.358, 0.785, 24.596], [9.379, 6.059, 17.033], [3.872, 4.622, 20.762], [0.449, 7.329, 17.373], [7.356, 7.41, 23.117], [3.855, 6.036, 24.588], [7.346, 7.075, 21.003], [3.883, 3.227, 19.242], [2.107, 9.993, 24.222], [3.858, 8.844, 24.648], [9.105, 0.745, 22.638], [3.713, 8.267, 19.211], [5.677, 7.452, 18.894], [6.737, 9.868, 17.242], [5.179, 4.81, 18.615], [0.422, 1.896, 20.862], [5.719, 0.724, 20.615], [3.857, 0.786, 24.592], [2.107, 8.526, 22.83], [7.173, 9.902, 20.129], [5.608, 6.002, 22.636], [2.039, 5.576, 20.639], [3.857, 2.161, 23.122], [9.107, 3.271, 22.832], [5.607, 4.745, 24.218], [7.354, 3.595, 24.647], [3.856, 7.412, 23.119], [0.314, 3.076, 19.168], [7.356, 8.844, 24.644], [9.233, 0.818, 16.895], [2.036, 9.552, 18.802], [0.358, 3.592, 24.647], [0.263, 2.1, 17.32], [5.608, 9.994, 24.221], [9.109, 8.523, 22.829], [0.354, 6.034, 24.597], [7.486, 8.568, 18.628], [6.072, 5.201, 15.03], [9.11, 5.995, 22.636], [2.06, 0.449, 20.481], [2.101, 6.0, 22.638], [3.858, 3.595, 24.647], [0.283, 7.136, 20.934], [0.34, 8.356, 19.195], [0.356, 7.406, 23.122], [7.585, 7.362, 16.818], [5.658, 5.887, 20.45], [2.107, 4.34, 18.837], [0.358, 8.842, 24.649], [7.356, 6.036, 24.588], [7.296, 4.619, 20.345], [2.107, 4.744, 24.22], [7.356, 2.158, 23.122], [5.24, 8.019, 15.521], [3.934, 7.202, 20.94], [0.357, 2.158, 23.121], [5.607, 3.278, 22.827], [9.301, 9.714, 18.385], [3.872, 1.944, 20.957], [2.217, 1.769, 18.956], [5.61, 0.752, 22.64], [9.107, 4.743, 24.221], [0.355, 0.783, 24.593], [9.411, 4.585, 18.712], [7.54, 3.662, 15.448], [0.52, 4.887, 16.605], [5.579, 1.026, 17.132], [5.808, 6.085, 16.931], [9.692, 4.213, 12.038], [3.336, 4.796, 16.071], [7.071, 8.82, 15.31], [4.032, 2.48, 17.12], [7.788, 5.032, 13.021], [9.151, 2.264, 15.136], [8.957, 1.924, 18.957], [9.884, 7.349, 14.955], [0.301, 9.882, 20.61], [0.317, 4.551, 20.764], [0.646, 8.871, 14.705], [6.7, 2.436, 13.981], [7.267, 2.089, 16.85], [0.316, 3.446, 15.222], [2.064, 5.922, 17.28], [7.461, 3.373, 18.711], [9.03, 0.586, 20.511], [0.524, 10.366, 16.14], [5.627, 1.934, 18.977], [9.0, 7.149, 18.993], [2.002, 0.874, 16.998], [7.356, 1.844, 21.072], [2.552, 8.516, 15.024], [2.046, 2.396, 15.547], [0.437, 4.029, 13.413], [8.152, 1.043, 13.774]]}, "structure_after_r2SCAN": {"cell_angstrom": [10.5, 10.5, 30.0], "elements": "O Si O O O O O O O O O O O Si Si Si O O Si Si O O O O Si Si O Si Si O Si O Si O O O O Si O Si Si O O O Si O O O O O Si O O O O O O O Si O Si O Si O O Si Si Si Si O O O O Hf O O O Hf O O O Hf O O Hf O O Hf Hf O O Hf O O O O Hf O O O O Hf Hf O Hf O Hf Hf O Hf O O O Hf O O Hf O O Hf O O O Hf Hf O Hf O O O O Hf Hf O O Hf O O O O O Hf O O Sc O Sc Sc Sc O Sc O O O O O O O Sc O O Sc Sc Sc Sc O O O Sc O O O O Sc", "tags": "100110001110111100110010000011100110110001111101011010011110000111001100121121222111221122211111122121222221211212221121221121112212211221112221111111111111111111111111111111", "positions_angstrom": [[7.343, 4.802, 17.057], [8.002, 7.991, 6.237], [7.133, 3.147, 7.608], [7.986, 6.454, 9.624], [1.081, 6.984, 10.694], [8.863, 3.274, 5.7], [6.727, 7.056, 5.85], [1.797, 2.548, 8.687], [8.91, 5.156, 14.967], [8.87, 2.34, 12.125], [3.554, 7.64, 17.053], [3.029, 1.208, 6.773], [9.673, 6.544, 12.341], [8.88, 6.399, 13.802], [8.57, 1.412, 10.842], [3.731, 8.706, 15.777], [7.755, 9.486, 5.575], [6.931, 1.698, 5.351], [4.663, 5.262, 11.594], [6.047, 10.49, 12.032], [6.109, 5.636, 7.983], [7.339, 0.576, 7.712], [0.066, 3.728, 10.282], [2.779, 5.827, 8.589], [5.842, 5.8, 6.396], [6.678, 1.872, 8.478], [9.803, 2.257, 8.156], [6.895, 0.259, 6.153], [4.597, 8.855, 9.64], [3.798, 10.271, 16.362], [6.448, 6.012, 13.529], [10.271, 7.116, 8.368], [10.006, 3.238, 6.837], [5.236, 9.677, 10.9], [4.749, 3.858, 12.354], [5.298, 10.439, 6.155], [5.754, 5.258, 10.413], [5.272, 2.593, 13.175], [10.113, 4.796, 7.283], [2.876, 5.554, 6.989], [8.895, 7.682, 9.027], [7.376, 2.039, 9.912], [7.674, 0.211, 11.576], [3.275, 8.039, 10.042], [10.44, 7.811, 11.54], [4.506, 2.61, 14.604], [8.03, 8.326, 7.822], [3.187, 5.582, 11.101], [1.516, 6.285, 6.404], [7.426, 7.31, 13.848], [3.448, 3.331, 15.623], [4.183, 9.732, 8.321], [6.405, 10.101, 13.56], [0.881, 2.665, 6.188], [4.234, 6.1, 6.265], [9.419, 8.436, 10.378], [5.19, 6.412, 12.62], [5.138, 1.342, 12.162], [2.512, 6.605, 10.037], [3.01, 3.944, 6.796], [10.464, 6.344, 6.944], [6.355, 4.455, 5.581], [4.367, 0.51, 7.359], [0.298, 8.866, 12.685], [10.061, 1.12, 10.228], [6.398, 6.302, 9.382], [2.219, 2.569, 7.107], [7.271, 3.165, 5.995], [0.294, 2.418, 9.42], [5.745, 7.772, 9.338], [9.401, 7.14, 5.938], [5.075, 1.674, 8.261], [4.054, 10.032, 20.044], [9.061, 10.067, 23.996], [2.042, 7.041, 18.95], [8.54, 10.253, 15.173], [5.561, 8.604, 22.602], [9.015, 5.826, 20.295], [2.061, 0.827, 22.416], [2.062, 3.352, 22.604], [7.311, 0.861, 24.371], [9.355, 6.23, 16.792], [3.821, 4.694, 20.583], [0.423, 7.553, 17.082], [7.31, 7.485, 22.892], [3.809, 6.112, 24.363], [7.312, 7.183, 20.742], [3.816, 3.289, 19.068], [2.061, 10.069, 23.997], [3.812, 8.919, 24.423], [9.059, 0.821, 22.413], [3.667, 8.342, 19.016], [5.61, 7.456, 18.718], [6.512, 9.87, 17.173], [5.127, 4.838, 18.443], [0.373, 1.979, 20.669], [5.681, 0.797, 20.394], [3.811, 0.861, 24.367], [2.061, 8.602, 22.605], [7.145, 9.975, 19.987], [5.562, 6.078, 22.41], [2.004, 5.672, 20.414], [3.811, 2.236, 22.896], [9.061, 3.347, 22.607], [5.561, 4.821, 23.992], [7.308, 3.671, 24.422], [3.809, 7.488, 22.894], [0.284, 3.184, 18.984], [7.31, 8.919, 24.419], [9.256, 0.949, 16.742], [2.009, 9.617, 18.651], [0.312, 3.668, 24.422], [0.283, 2.304, 17.08], [5.562, 10.07, 23.996], [9.062, 8.598, 22.604], [0.308, 6.109, 24.372], [7.408, 8.598, 18.524], [6.026, 5.25, 14.886], [9.064, 6.071, 22.411], [2.016, 0.522, 20.281], [2.055, 6.076, 22.413], [3.812, 3.671, 24.422], [0.246, 7.224, 20.709], [0.29, 8.466, 18.98], [0.31, 7.482, 22.897], [7.486, 7.419, 16.676], [5.608, 5.936, 20.249], [2.066, 4.425, 18.636], [0.312, 8.918, 24.424], [7.31, 6.112, 24.363], [7.26, 4.709, 20.139], [2.06, 4.82, 23.995], [7.31, 2.234, 22.897], [5.143, 8.132, 15.241], [3.844, 7.266, 20.73], [0.311, 2.233, 22.896], [5.561, 3.353, 22.602], [9.207, 9.789, 18.218], [3.82, 2.008, 20.75], [2.142, 1.837, 18.776], [5.564, 0.827, 22.415], [9.061, 4.819, 23.996], [0.309, 0.859, 24.368], [9.389, 4.662, 18.511], [7.478, 3.709, 15.315], [0.518, 5.08, 16.381], [5.491, 1.087, 16.893], [5.745, 6.085, 16.798], [9.633, 4.29, 11.899], [3.433, 4.904, 15.931], [6.992, 8.883, 15.237], [3.868, 2.531, 17.002], [7.71, 5.182, 12.866], [9.132, 2.32, 15.013], [8.96, 1.984, 18.72], [9.702, 7.365, 14.864], [0.245, 9.969, 20.404], [0.284, 4.637, 20.578], [0.518, 8.886, 14.74], [6.784, 2.554, 13.734], [7.199, 2.114, 16.661], [0.27, 3.573, 15.062], [2.059, 6.069, 17.046], [7.394, 3.392, 18.557], [8.986, 0.648, 20.293], [0.514, 10.503, 16.028], [5.566, 2.0, 18.758], [8.994, 7.215, 18.758], [2.005, 1.089, 16.774], [7.314, 1.954, 20.821], [2.431, 8.504, 14.866], [2.063, 2.587, 15.244], [0.379, 4.161, 13.261], [8.174, 1.072, 13.68]]}, "run_times": ["melt and quench of 2 cells with the learned potential PET-MAD, 64 runs (174 atoms): 2,165 to 7,647 s each on 4 vCPUs (AMD EPYC, Intel Xeon).", "r²SCAN relaxation, 128 runs (174 atoms): 92 to 1,336 s each on 16 vCPUs (AMD EPYC, Intel Xeon).", "HSE06 single point, 4 runs (174 atoms): 486 to 856 s each on 16 vCPUs (AMD EPYC, Intel Xeon)."]}